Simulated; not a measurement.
{"formula": "ScPt", "space_group": "Cmcm", "property": "optical response and colour of a metal", "method": {"name": "r²SCAN", "program": "dft", "known_error": "In our tests on 21 metals, its reflectance near 633 nm missed the measured one by 4 percentage points in the median, but by 19 to 28 in copper, TiN and AuAl₂, and in an earlier test by 38 in VN."}, "notes": ["The spectrum is that of independent particles, without local fields or spin–orbit coupling. The free electrons' damping isn't calculated, but taken as 0.1 eV. The transitions between bands are smeared by 0.1 eV, and their lifetimes, which would smooth peaks and dips, are left out.", "A reflectance is a flat surface's at normal incidence, and the colour is that of its mirror reflection in daylight. They and ε are means over polarisations. The film is free-standing and has that mean ε, and the sunlight is AM1.5G. The sphere is far smaller than the wavelength, and a value for a range is a mean over photon energy.", "The lowest plasmon is taken as the first energy at which ε₁ rises through zero with an ε₂ under 2, or under 5 if that zero is sharp. The strongest peak of energy loss can lie far higher. Over 8 eV ε₁ often grazes zero, so the plasmon can be many eV wide, and another zero could have counted. Its energy hasn't been tested against measurement."], "values": {"unscreened_plasma_energy_of_free_electrons_eV": 4.33, "least_unscreened_plasma_energy_over_polarisations_eV": 2.69, "polarisation_of_plasmon_and_onset": "along a", "lowest_plasmon_eV": 12.14, "interband_onset_eV": null, "reflectance_percent": {"450 nm": 43, "550 nm": 58, "633 nm": 60, "650 nm": 60}, "permittivity_at_633_nm": {"ε1": -6.4, "ε2": 17}, "interband_ε2": {"0.5 eV": 47, "0.75 eV": 37, "1 eV": 39, "1.25 eV": 34, "1.5 eV": 31, "2 eV": 17, "3 eV": 6.3, "5 eV": 15}, "plasmonic_quality_−ε1/ε2_at_633_nm": 0.37, "colour_CIELAB": {"L*": 80, "a*": -2, "b*": 14, "C*": 14}, "sunlight_absorbed_by_an_opaque_piece_percent": 40, "daylight_through_a_10_nm_film_percent": 31, "width_of_hyperbolic_range_eV": 0.0, "absorption_of_a_small_sphere_in_water_um2_per_um3": {"400 to 700 nm": 24, "700 to 1350 nm": 4.5}, "mean_interband_ε2_from_800_to_2500_nm": 36}, "structure": {"cell": {"a": 3.398, "b": 19.407, "c": 4.394}, "sites": [["Sc", "4c", 0, 0.0596, 0.25], ["Sc", "4c", 0, 0.8072, 0.25], ["Pt", "4c", 0, 0.4418, 0.25], ["Pt", "4c", 0, 0.6675, 0.25]], "relaxed_in": "r²SCAN", "starting_structure": "a calculated one from the Open Quantum Materials Database"}, "ground_state": {"method": "r²SCAN", "program": "dft", "energy_above_hull_meV_per_atom": 0, "magnetic_order": "none"}, "notes_on_the_results": {"notes": ["The free electrons' plasma energy is 4.33 eV (5.7 along a, 2.7 along b and 4.1 along c). The plasmon is given for light polarised along a, where the crystal conducts best. That polarisation's ε₁ first rises through zero at 2.99 eV, but with an ε₂ of 5.9 that is too damped to count as a plasmon. The lowest zero that is sharp, or has little loss, is the plasmon at 12.14 eV.", "Up to 8 eV, the mean ε₂ of the transitions between bands has a local peak of 15 at 5.0 eV. For light polarised along a, the ε₂ of the transitions between bands is already over 1 at 0.3 eV, the lowest energy that is looked at, so no onset is given. A clear window, in which it stays under 1 just above the plasmon, is looked for only where the plasmon lies under 5 eV.", "At 633 nm, depending on the polarisation, it reflects 57% along a, 60% along b and 62% along c, a contrast of 5 points.", "Between 0.5 and 5 eV, a small sphere of it in water absorbs with its most prominent peak at 2.79 eV, where its cross-section for each volume is 40 μm² per μm³ and ε is −2.1 + 7.0i for the polarisation that absorbs most. The sphere's plasmon needs ε₁ near −3.5 and a small ε₂.", "From 0.46 eV to 1.25 eV, ε₁ is negative for one polarisation and positive for another, and that is the widest of several such stretches. But to count as hyperbolic it has to be larger in size than ε₂ in both, and no such range is 0.05 eV wide. Within that stretch it comes nearest at 0.80 eV, where ε is −48 + 32i along a, 18 + 47i along b and 7.8 + 44i along c."]}, "run_times": {"this_property": ["r²SCAN single point with independent-particle optics (8 atoms, 450 k-points, 225-point k-mesh for the optics, 144 bands, k·p interpolation between the k-points): 2.4 min on 4 vCPUs (Intel Xeon)."]}}